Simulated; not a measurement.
{"formula": "CsGdS2", "space_group": "P6_3/mmc", "property": "band gap", "method": {"name": "HSE06, without phonons or spin–orbit coupling", "program": "dft", "known_error": "In our tests on 150 semiconductors to which it gave 1 to 4 eV, HSE06 missed the measured gap by 0.3 eV on average, and was up to about 1 eV too narrow in ionic ones."}, "notes": ["Whether the gap is direct is judged in the zone of the magnetic cell, which is twice as large as the crystal's primitive cell and folds its bands.", "HSE06 with spin–orbit coupling isn't set up here for magnets.", "The remaining notes are on the crystal's structure and ground state.", "r²SCAN+rVV10 can choose the wrong magnetic order, or give one to a crystal that really has none."], "values": {"band_gap_eV": 3.12, "gap_type": "direct", "least_direct_gap_eV": 3.12, "band_gap_with_spin_orbit_eV": null}, "structure": {"cell": {"a": 4.104, "c": 16.028}, "sites": [["Cs", "2c", "1/3", "2/3", 0.25], ["Gd", "2a", 0, 0, 0], ["S", "4f", "1/3", "2/3", 0.5924]], "relaxed_in": "r²SCAN+rVV10", "starting_structure": "a measured one from the Crystallography Open Database"}, "ground_state": {"method": "r²SCAN+rVV10", "program": "dft", "energy_above_hull_meV_per_atom": 0, "band_gap_eV": 2.54, "magnetic_order": "antiferromagnetic"}, "run_times": {"this_property": ["HSE06 single point with band energies (16 atoms, 18 k-points, bands at 6 k-points, spin-polarised): 43 s on 16 vCPUs (AMD EPYC)."]}}